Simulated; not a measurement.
{"formula": "Sr2Co2GaC", "space_group": "Immm", "property": "electric field gradients and quadrupole couplings", "method": {"name": "r²SCAN", "program": "dft", "known_error": "In our tests on 74 crystals, none a known magnet or with a U, 83 quadrupole couplings lay typically 10% from the measured ones, but small ones can be far off, and in four salts with nearly degenerate d orbitals Fe's Mössbauer splittings were mostly 1.6 to 3 times too large."}, "notes": ["The gradients are for atoms at rest. Vzz is the tensor's principal value of largest size. A coupling is the size of eQVzz/h, for the isotope's tabulated quadrupole moment Q (Stone, IAEA, INDC(NDS)-0833, 2021).", "The gradients are those of the magnetic state, whose order, uneven filling of the orbitals or slight distortion can give a site a gradient or an asymmetry that the structure's symmetry forbids. Where it makes a site's atoms differ, the largest is given. An NQR line leaves out the hyperfine field of that order, which would split it.", "The remaining notes are on the crystal's structure and ground state.", "r²SCAN puts the magnetic metals Cr, Fe and Co too low in energy beside many of their compounds, so one that has been made can seem unstable, most of all where that element is among its competing phases.", "r²SCAN can give a metal moments that are too large, or that the real one lacks, and can choose the wrong order."], "caution": "Some of these results are doubtful; see the notes after them.", "values": {"sites": {"Sr": {"Vzz_1e21_V_per_m2": 6.66, "asymmetry": 0.57, "isotope": "87Sr", "quadrupole_coupling_size_MHz": 49.2, "highest_NQR_line_MHz": 7.97}, "Co": {"Vzz_1e21_V_per_m2": 4.98, "asymmetry": 0.38, "isotope": "59Co", "quadrupole_coupling_size_MHz": 50.6, "highest_NQR_line_MHz": 10.7}, "Ga": {"Vzz_1e21_V_per_m2": -12.6, "asymmetry": 0.57, "Vzz_axis": "along a", "isotope": "69Ga", "quadrupole_coupling_size_MHz": 52.0, "highest_NQR_line_MHz": 27.4}, "C": {"Vzz_1e21_V_per_m2": -3.67, "asymmetry": 0.03}}}, "structure": {"cell": {"a": 4.164, "b": 6.083, "c": 9.455}, "sites": [["Sr", "4i", 0, 0, 0.3123], ["Co", "4g", 0, 0.2068, 0], ["Ga", "2b", 0, 0.5, 0.5], ["C", "2d", 0.5, 0, 0.5]], "relaxed_in": "r²SCAN", "starting_structure": "a calculated one, made by putting other elements into a structure from the Materials Project or the Crystallography Open Database and relaxing it with the learned potential PET-OMat"}, "ground_state": {"method": "r²SCAN", "program": "dft", "energy_above_hull_meV_per_atom": 93, "magnetic_order": "antiferromagnetic"}, "notes_on_the_results": {"notes": ["By Löwdin's projections, Ga's p orbital along the axis of Vzz holds 0.99 electrons, and the two across it 0.79 each on average. These counts move charge from anions to cations, so they compare only between sites with like neighbours, and to about 0.03 electron. In our tests such counts followed large changes of a gradient, but not always those of about 10%.", "At Sr, Co and C, a coarser mesh of k-points may change the gradient by up to a quarter, or by 0.04 × 10²¹ V/m² where it is small."]}, "run_times": {"this_property": ["r²SCAN single point with electric field gradients, 2 runs (12 atoms, spin-polarised): 38 s (384 k-points) and 91 s (768 k-points) on 16 vCPUs (AMD EPYC).", "r²SCAN single point (12 atoms, 384 k-points, spin-polarised): 46 s on 16 vCPUs (AMD EPYC).", "Together these used 47 vCPU-minutes."]}}